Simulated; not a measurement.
{"material": "In(101) on Ti-ended Ti₃AlC₂(0001) (312 MAX structure)", "family": "metal films on conducting carbides and nitrides", "design": {"metal": "In(101)", "substrate": "Ti3AlC2(0001):Ti"}, "interface": "In(101) on Ti-ended Ti₃AlC₂(0001) (312 MAX structure)", "metal_structure": "body-centred tetragonal", "model": "A clean film on a clean face, at 0 K. It is strained to a common cell with at least six of its atoms to a layer, and never to a smaller one or a multiple of that, even where the two lattices match, so it usually meets the face at many different sites. The work of adhesion is the work to part them, or twice the metal's surface energy if that is less. The contact angle follows from it by the Young–Dupré equation.", "method": "r²SCAN+rVV10 with PAW at 450 eV, in the DFT code. The learned potential PET-MAD searched for the face's reconstruction and the film's placing, and DFT relaxed the lowest that it found, with the ceramic's lower half held and the film's outer layers rigid. There is no dipole correction. Each material's crystal and surface energy, and an insulator's band edges, were calculated once beforehand, and aren't among this design's timed runs.", "check_against_measurements": {"summary": "The work of adhesion was compared with published wetting, mostly read at second hand (Samsonov 1980, Xiao 1996, Nicholas 1998, Frage 2002, and others). Nearly all is of liquid drops, whose works were divided by 0.78, the median ratio of the liquids' measured tensions to the calculated surface energies. Only six pairs on these crystals were scored, too few for a verdict. Changes between Ag, Cu, Co and Ni on TiN were 0.89 J/m² off, against 1.68 for predicting none. The one change of substrate was 2.7 J/m² off, against a single doubtful angle for Co on ZrN, so the least change is supported only for a change of metal. On TiN and TiC, Ag, Cu, Co and Sn came out 0.5 to 1.2 J/m² too high. Pairs that reacted in the laboratory or were disputed were left out, though some are allowed here, such as Co on TiC. The angle was not scored, and the height is unchecked. Those six are all on the rock salt structure. Two that were found later, Cu on Mo₂C and Ag on Ti₂SnC, were missed by 0.1 and 0.2 J/m². The second was calculated to wet fully, so its value is just twice silver's surface energy. The other structures are unchecked, as are films of Sb, Bi and compounds.", "properties": {"work of adhesion": {"bar": "missed, with an error in a change of 1.30 J/m² where at most 0.45 was allowed, on 4 independent changes where 8 were needed", "least_change_taken_as_resolved": "1.5 J/m²"}}}, "warnings": ["This face's ending names its highest atoms, or an ionic crystal's highest cation, which needn't make up its whole outer plane."], "caution": "Some of these results are doubtful; see the notes after them.", "work_of_adhesion_J_per_m2": 1.03, "work_to_part_J_per_m2": 3.17, "work_to_part_before_sides_relax_J_per_m2": 3.26, "work_to_part_by_PET_MAD_J_per_m2": 2.87, "given_back_as_sides_relax_J_per_m2": {"film": 0.08, "ceramic": 0.01}, "contact_angle_degrees": 0, "metal_surface_energy_J_per_m2": 0.52, "ceramic_surface_energy_mean_of_both_faces_J_per_m2": 2.29, "first_layer_above_highest_ceramic_atom_angstrom": 2.41, "first_layer_to_nearest_ceramic_atom": {"In–Ti": {"least_angstrom": 2.92, "mean_angstrom": 2.96, "film_atoms": 7, "film_atoms_near_the_least": 7, "near_means_within_angstrom": 0.35}, "In–C": {"least_angstrom": 3.81, "mean_angstrom": 3.86, "film_atoms": 7, "film_atoms_near_the_least": 7, "near_means_within_angstrom": 0.35}, "In–Al": {"least_angstrom": 9.41, "mean_angstrom": 9.42, "film_atoms": 7, "film_atoms_near_the_least": 7, "near_means_within_angstrom": 0.35}}, "in_the_top_angstrom_of_a_cell_of_the_bare_face": "1 Ti", "area_angstrom2": 65.0, "film_principal_strains": [0.0413, -0.0607], "angle_as_laid_between_film_shortest_in_plane_bond_and_face_shortest_repeat_degrees": 30.0, "k_mesh": [4, 3, 1], "crystals": ["Ti₃AlC₂ is indexed in P63/mmc, with a = 3.064 Å, c = 18.600 Å, as DFT relaxed it. It started from the Materials Project's entry mp-3747, which PET-MAD relaxed first."], "structure_relaxed_by_PET_MAD": {"cell_angstrom": [[3.064, 5.307, 0.0], [-10.724, 2.653, 0.0], [0.0, 0.0, 37.949]], "elements": ["Ti", "Ti", "Ti", "Ti", "Ti", "Ti", "Ti", "Ti", "C", "C", "C", "C", "C", "C", "C", "C", "Ti", "Ti", "Ti", "Ti", "Ti", "Ti", "Ti", "Ti", "C", "C", "C", "C", "C", "C", "C", "C", "Ti", "Ti", "Ti", "Ti", "Ti", "Ti", "Ti", "Ti", "Al", "Al", "Al", "Al", "Al", "Al", "Al", "Al", "Ti", "Ti", "Ti", "Ti", "Ti", "Ti", "Ti", "Ti", "C", "C", "C", "C", "C", "C", "C", "C", "Ti", "Ti", "Ti", "Ti", "Ti", "Ti", "Ti", "Ti", "C", "C", "C", "C", "C", "C", "C", "C", "Ti", "Ti", "Ti", "Ti", "Ti", "Ti", "Ti", "Ti", "Al", "Al", "Al", "Al", "Al", "Al", "Al", "Al", "In", "In", "In", "In", "In", "In", "In", "In", "In", "In", "In", "In", "In", "In", "In", "In", "In", "In", "In", "In", "In", "In", "In", "In", "In", "In", "In", "In"], "positions_angstrom": [[-9.208, 3.542, 21.813], [-6.138, 3.536, 21.8], [-3.086, 3.539, 21.764], [-7.668, 6.193, 21.806], [-4.603, 6.19, 21.801], [-1.533, 6.187, 21.801], [-1.544, 0.878, 21.773], [-0.011, 3.552, 21.778], [-7.668, 4.423, 20.745], [-4.602, 4.419, 20.736], [-1.541, 4.424, 20.72], [-6.136, 7.075, 20.745], [-6.138, 1.768, 20.74], [-3.073, 1.766, 20.718], [-0.007, 1.77, 20.732], [1.517, 4.425, 20.736], [-6.135, 5.308, 19.437], [-3.071, 5.312, 19.427], [-0.012, 5.309, 19.421], [-7.67, 2.654, 19.439], [-4.609, 2.65, 19.427], [-1.537, 2.653, 19.426], [1.526, 2.652, 19.433], [-0.004, -0.001, 19.432], [-9.198, 3.536, 18.139], [-6.137, 3.538, 18.138], [-3.073, 3.538, 18.131], [-7.666, 6.19, 18.138], [-4.605, 6.191, 18.138], [-1.542, 6.191, 18.13], [-1.538, 0.882, 18.131], [-0.006, 3.536, 18.13], [-7.668, 4.421, 17.062], [-4.606, 4.422, 17.059], [-1.541, 4.421, 17.055], [-6.136, 7.075, 17.061], [-6.139, 1.77, 17.058], [-3.072, 1.769, 17.055], [-0.007, 1.767, 17.058], [1.526, 4.42, 17.058], [-6.134, 5.308, 14.768], [-3.071, 5.309, 14.767], [-0.005, 5.308, 14.766], [-7.666, 2.656, 14.768], [-4.603, 2.656, 14.767], [-1.536, 2.654, 14.766], [1.528, 2.654, 14.767], [-0.004, 0.001, 14.767], [-7.66, 4.422, 12.473], [-4.596, 4.422, 12.473], [-1.532, 4.422, 12.473], [-6.128, 7.076, 12.473], [-6.128, 1.769, 12.473], [-3.064, 1.769, 12.473], [0.0, 1.769, 12.473], [1.532, 4.422, 12.473], [-9.192, 3.538, 11.401], [-6.128, 3.538, 11.401], [-3.064, 3.538, 11.401], [-7.66, 6.191, 11.401], [-4.596, 6.191, 11.401], [-1.532, 6.191, 11.401], [-1.532, 0.884, 11.401], [-0.0, 3.538, 11.401], [-6.128, 5.307, 10.104], [-3.064, 5.307, 10.104], [-0.0, 5.307, 10.104], [-7.66, 2.653, 10.104], [-4.596, 2.653, 10.104], [-1.532, 2.653, 10.104], [1.532, 2.653, 10.104], [-0.0, 0.0, 10.104], [-7.66, 4.422, 8.824], [-4.596, 4.422, 8.824], [-1.532, 4.422, 8.824], [-6.128, 7.076, 8.824], [-6.128, 1.769, 8.824], [-3.064, 1.769, 8.824], [-0.0, 1.769, 8.824], [1.532, 4.422, 8.824], [-9.192, 3.538, 7.735], [-6.128, 3.538, 7.735], [-3.064, 3.538, 7.735], [-7.66, 6.191, 7.735], [-4.596, 6.191, 7.735], [-1.532, 6.191, 7.735], [-1.532, 0.884, 7.735], [-0.0, 3.538, 7.735], [-6.128, 5.307, 5.5], [-3.064, 5.307, 5.5], [-0.0, 5.307, 5.5], [-7.66, 2.653, 5.5], [-4.596, 2.653, 5.5], [-1.532, 2.653, 5.5], [1.532, 2.653, 5.5], [3.064, 5.307, 5.5], [-2.944, 5.157, 24.188], [0.027, 5.324, 24.203], [-6.201, 5.326, 24.219], [-4.455, 2.649, 24.213], [-9.318, 5.328, 24.207], [-7.598, 2.608, 24.225], [-0.067, 0.112, 24.209], [-2.47, 1.359, 26.864], [0.275, 3.242, 26.941], [-5.184, 2.744, 27.11], [-2.346, 4.689, 27.062], [-7.799, 4.278, 26.933], [-4.975, 6.2, 26.883], [-10.645, 2.404, 27.145], [-1.766, 2.587, 29.75], [1.079, 4.482, 29.75], [-4.393, 4.103, 29.75], [-4.612, 0.692, 29.75], [-7.019, 5.62, 29.75], [-7.238, 2.208, 29.75], [-9.864, 3.724, 29.75], [-3.689, 2.289, 32.449], [-0.844, 4.184, 32.449], [-6.316, 3.805, 32.449], [-3.471, 5.7, 32.449], [-8.942, 5.321, 32.449], [-9.161, 1.91, 32.449], [-1.063, 0.772, 32.449]]}, "structure_relaxed_by_DFT": {"cell_angstrom": [[3.064, 5.307, 0.0], [-10.724, 2.653, 0.0], [0.0, 0.0, 37.949]], "elements": ["Ti", "Ti", "Ti", "Ti", "Ti", "Ti", "Ti", "Ti", "C", "C", "C", "C", "C", "C", "C", "C", "Ti", "Ti", "Ti", "Ti", "Ti", "Ti", "Ti", "Ti", "C", "C", "C", "C", "C", "C", "C", "C", "Ti", "Ti", "Ti", "Ti", "Ti", "Ti", "Ti", "Ti", "Al", "Al", "Al", "Al", "Al", "Al", "Al", "Al", "Ti", "Ti", "Ti", "Ti", "Ti", "Ti", "Ti", "Ti", "C", "C", "C", "C", "C", "C", "C", "C", "Ti", "Ti", "Ti", "Ti", "Ti", "Ti", "Ti", "Ti", "C", "C", "C", "C", "C", "C", "C", "C", "Ti", "Ti", "Ti", "Ti", "Ti", "Ti", "Ti", "Ti", "Al", "Al", "Al", "Al", "Al", "Al", "Al", "Al", "In", "In", "In", "In", "In", "In", "In", "In", "In", "In", "In", "In", "In", "In", "In", "In", "In", "In", "In", "In", "In", "In", "In", "In", "In", "In", "In", "In"], "positions_angstrom": [[-9.207, 3.525, 21.774], [-6.137, 3.527, 21.758], [-3.086, 3.524, 21.735], [-7.669, 6.178, 21.764], [-4.603, 6.18, 21.762], [-1.538, 6.171, 21.766], [-1.548, 0.873, 21.742], [-0.012, 3.537, 21.742], [-7.671, 4.412, 20.711], [-4.602, 4.41, 20.703], [-1.544, 4.41, 20.696], [-6.138, 7.063, 20.709], [-6.138, 1.758, 20.708], [-3.076, 1.755, 20.697], [-0.011, 1.76, 20.707], [1.516, 4.417, 20.706], [-6.14, 5.299, 19.405], [-3.073, 5.301, 19.402], [-0.014, 5.3, 19.395], [-7.672, 2.645, 19.408], [-4.61, 2.639, 19.4], [-1.543, 2.645, 19.397], [1.524, 2.64, 19.406], [-0.006, -0.01, 19.405], [-9.2, 3.53, 18.123], [-6.138, 3.531, 18.122], [-3.074, 3.53, 18.116], [-7.67, 6.184, 18.123], [-4.607, 6.184, 18.122], [-1.542, 6.184, 18.116], [-1.541, 0.876, 18.118], [-0.009, 3.53, 18.118], [-7.668, 4.415, 17.048], [-4.605, 4.416, 17.047], [-1.54, 4.415, 17.043], [-6.136, 7.069, 17.048], [-6.139, 1.763, 17.046], [-3.072, 1.762, 17.043], [-0.007, 1.761, 17.046], [1.525, 4.414, 17.046], [-6.133, 5.304, 14.762], [-3.069, 5.304, 14.761], [-0.004, 5.303, 14.76], [-7.665, 2.651, 14.761], [-4.602, 2.65, 14.761], [-1.536, 2.65, 14.76], [1.528, 2.649, 14.762], [-0.004, -0.004, 14.761], [-7.66, 4.422, 12.473], [-4.596, 4.422, 12.473], [-1.532, 4.422, 12.473], [-6.128, 7.076, 12.473], [-6.128, 1.769, 12.473], [-3.064, 1.769, 12.473], [0.0, 1.769, 12.473], [1.532, 4.422, 12.473], [-9.192, 3.538, 11.401], [-6.128, 3.538, 11.401], [-3.064, 3.538, 11.401], [-7.66, 6.191, 11.401], [-4.596, 6.191, 11.401], [-1.532, 6.191, 11.401], [-1.532, 0.884, 11.401], [-0.0, 3.538, 11.401], [-6.128, 5.307, 10.104], [-3.064, 5.307, 10.104], [-0.0, 5.307, 10.104], [-7.66, 2.653, 10.104], [-4.596, 2.653, 10.104], [-1.532, 2.653, 10.104], [1.532, 2.653, 10.104], [-0.0, 0.0, 10.104], [-7.66, 4.422, 8.824], [-4.596, 4.422, 8.824], [-1.532, 4.422, 8.824], [-6.128, 7.076, 8.824], [-6.128, 1.769, 8.824], [-3.064, 1.769, 8.824], [0.0, 1.769, 8.824], [1.532, 4.422, 8.824], [-9.192, 3.538, 7.735], [-6.128, 3.538, 7.735], [-3.064, 3.538, 7.735], [-7.66, 6.191, 7.735], [-4.596, 6.191, 7.735], [-1.532, 6.191, 7.735], [-1.532, 0.884, 7.735], [-0.0, 3.538, 7.735], [-6.128, 5.307, 5.5], [-3.064, 5.307, 5.5], [-0.0, 5.307, 5.5], [-7.66, 2.653, 5.5], [-4.596, 2.653, 5.5], [-1.532, 2.653, 5.5], [1.532, 2.653, 5.5], [3.064, 5.307, 5.5], [-2.948, 5.121, 24.17], [0.023, 5.3, 24.177], [-6.205, 5.321, 24.181], [-4.473, 2.617, 24.188], [-9.33, 5.287, 24.174], [-7.595, 2.608, 24.194], [-0.071, 0.062, 24.186], [-2.488, 1.316, 26.854], [0.273, 3.239, 26.922], [-5.228, 2.688, 27.121], [-2.376, 4.639, 27.075], [-7.806, 4.268, 26.917], [-5.0, 6.166, 26.86], [-10.639, 2.411, 27.163], [-1.739, 2.63, 29.767], [1.106, 4.525, 29.767], [-4.365, 4.146, 29.767], [-4.584, 0.734, 29.767], [-6.991, 5.662, 29.767], [-7.21, 2.25, 29.767], [-9.836, 3.767, 29.767], [-3.662, 2.331, 32.466], [-0.817, 4.227, 32.466], [-6.288, 3.848, 32.466], [-3.443, 5.743, 32.466], [-8.914, 5.364, 32.466], [-9.133, 1.952, 32.466], [-1.036, 0.815, 32.466]]}, "work_of_adhesion_is_capped": "The calculated work to part is larger than the metal's own work of cohesion, so the work of adhesion is the latter. The work to part is the interface's, and a margin of under about 0.1 J/m² doesn't settle which would break first.", "notes_on_the_results": {"warnings": ["The first layer's atoms have moved sideways against one another by 1.4 Å in rms, so that layer has turned or rearranged under the rest of the film, and the results are for that structure. In PET-MAD this placing takes 2.87 J/m² to part, against a median of 2.86 for all 16."]}, "run_times": ["search of a film's placings with PET-MAD (124 atoms): 133 s on 16 vCPUs (AMD EPYC).", "r²SCAN+rVV10 relaxation of a slab, 5 runs (28 to 124 atoms): 18 to 369 s each on 16 vCPUs (AMD EPYC)."]}